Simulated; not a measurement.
{"formula": "Ca3GaGe2", "space_group": "Pnma", "property": "orbital make-up of the electronic states", "method": {"name": "r²SCAN, with Löwdin's projections of the states", "program": "our DFT code", "known_error": "In our tests on 61 crystals, our DFT code and VASP agreed within 0.05 eV on a centre and 1 point on a share nine times in ten, but another choice of orbitals often changes a share by 10 to 60% of itself, and typically moves a centre by 0.1 eV, or by 0.3 for an early metal's d and 0.7 for a metal's p."}, "notes": ["Our DFT code projects the states on free atoms' orbitals, made orthogonal by Löwdin's method, and our own script averages over energy, so counts and shares are approximate.", "A shell's centre is the mean energy of the middle 80% of its filled states, over all its element's atoms, and its marks are the means around their 10% and 90% points. Its count includes its share of the bonds, so a formally empty shell has one too.", "Energies are from the Fermi level, and states are counted down to −17 eV. A shell may have gaps between its marks, so its centre is a mean and needn't be a level. Weight in a distant band can pull a mark far out, and the centre too.", "Densities of states are of both spins, and are converged to about 5%, except beside narrow peaks and in dips. Those at the Fermi level are averaged over about 0.1 eV, so beside a steep edge they take in its tail.", "The rest of the states lies in shells that aren't named, such as most elements' outer s, or in no orbital, as between the atoms. Most metals' empty p shells aren't projected on, so their neighbours' counts and shares take in part of that weight.", "The empty d shell of Ca is projected on for the shares, and not for the counts.", "The d shell of Ca is wide enough to take in part of the neighbours' states, so its weight at the Fermi level can be too high."], "structure": {"cell": {"a": 11.795, "b": 4.255, "c": 12.236}, "sites": [["Ca", "4c", 0.0681, 0.25, 0.1144], ["Ca", "4c", 0.1947, 0.25, 0.8054], ["Ca", "4c", 0.3742, 0.25, 0.0542], ["Ga", "4c", 0.1398, 0.25, 0.3541], ["Ge", "4c", 0.3053, 0.25, 0.4877], ["Ge", "4c", 0.4728, 0.25, 0.8166]], "relaxed_in": "r²SCAN", "starting_structure": "a calculated one from the Alexandria database"}, "values": {"filled_shells": {"Ga 4s": {"electrons_per_atom": 1.2, "centre_eV": -6.96, "lower_mark_eV": -9.9, "upper_mark_eV": -4.0}, "Ga 4p": {"electrons_per_atom": 2.6, "centre_eV": -3.11, "lower_mark_eV": -8.5, "upper_mark_eV": -0.5}, "Ge 4s": {"electrons_per_atom": 1.6, "centre_eV": -8.12, "lower_mark_eV": -9.8, "upper_mark_eV": -4.2}, "Ge 4p": {"electrons_per_atom": 3.8, "centre_eV": -1.88, "lower_mark_eV": -4.3, "upper_mark_eV": -0.6}}, "states_at_the_fermi_level_per_eV_per_atom": 0.51, "mean_states_per_eV_per_atom_in_ranges_from_the_fermi_level": {"−1.5 to 0 eV": 0.53, "−0.3 to 0 eV": 0.48, "0 to 0.3 eV": 0.39, "0 to 1.5 eV": 0.41}, "shares_at_the_fermi_level_percent": {"Ca 3d": 43, "Ge 4p": 31, "Ga 4p": 15, "Ga 4s": 1, "Ge 4s": 1, "the rest": 9}, "states_at_the_fermi_level_per_eV_per_atom_of_its_element": {"Ca 3d": 0.44, "Ga 4s": 0.032, "Ga 4p": 0.46, "Ge 4s": 0.012, "Ge 4p": 0.47}}, "ground_state": {"method": "r²SCAN", "program": "our DFT code", "energy_above_hull_meV_per_atom": 62, "magnetic_order": "none"}, "notes_on_the_results": {"notes": ["Within 1.5 eV of the Fermi level the density of states, per eV and atom and averaged over about 0.1 eV, is highest (0.81) at −1.35 eV. It stays above half of that from −2.18 to −0.83 eV, which reaches beyond those 1.5 eV. Within 1.5 eV of the Fermi level it is lowest (0.17) at −0.70 eV."]}, "run_times": {"this_property": ["Our DFT code, r²SCAN single point with density of states, 2 runs (24 atoms, 72 k-points, 576-point k-mesh for the density of states, spin-polarised): 6.7 to 9.4 min each on 16 vCPUs (Intel Xeon).", "Of these, the runs added for the analysis of the shells (methods run: r²SCAN) used 2.5 vCPU-hours.", "Of these, the runs added for the analysis of the Fermi level (methods run: r²SCAN) used 1.8 vCPU-hours.", "A calculation may also rest on runs that weren't added for it."]}}